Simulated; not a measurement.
{"formula": "Hf2ZrIn", "space_group": "P4/mmm", "property": "Bader charges", "method": {"name": "r²SCAN, with Bader's analysis of the density", "program": "our DFT code", "known_error": "In our tests on over 100 crystals, our DFT code's and VASP's mean charges of an element differed by 0.01 e in the median, and by about 0.3 e at most, in perchlorates, where our DFT code's match a calculation with all the electrons."}, "notes": ["A Bader charge is not an oxidation state: in a salt it's usually smaller, and in an alloy it also counts how the atoms share the space.", "Our own script averages the atoms' charges, and gives any maximum of the density on a bond between two like atoms of a non-metal or metalloid to those atoms.", "Electrons between the atoms, as in an electride, count as an atom's unless the density has a maximum there.", "The values leave out spin–orbit coupling."], "structure": {"cell": {"a": 4.425, "c": 4.444}, "sites": [["Hf", "2e", 0, 0.5, 0.5], ["Zr", "1a", 0, 0, 0], ["In", "1c", 0.5, 0.5, 0]], "relaxed_in": "r²SCAN", "starting_structure": "a calculated one from the Open Quantum Materials Database"}, "values": {"mean_charges_e": {"Hf": 0.37, "Zr": 0.61, "In": -1.34}, "mean_basin_volumes_Å3": {"Hf": 20.6, "Zr": 18.9, "In": 26.9}}, "ground_state": {"method": "r²SCAN", "program": "our DFT code", "energy_above_hull_meV_per_atom": 6, "magnetic_order": "none"}, "run_times": {"this_property": ["Our DFT code, r²SCAN single point with Bader charges (4 atoms, 2,420 k-points): 27 s on 4 vCPUs (AMD EPYC)."]}}